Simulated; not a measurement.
{"formula": "Ba2USbSe6", "space_group": "P2_1/c", "property": "orbital make-up of the electronic states", "method": {"name": "r²SCAN+rVV10, with Löwdin's projections of the states", "program": "our DFT code", "known_error": "In our tests on 61 crystals, our DFT code and VASP agreed within 0.05 eV on a centre and 1 point on a share nine times in ten, but another choice of orbitals often changes a share by 10 to 60% of itself, and typically moves a centre by 0.1 eV, or by 0.3 for an early metal's d and 0.7 for a metal's p."}, "notes": ["Our DFT code projects the states on free atoms' orbitals, made orthogonal by Löwdin's method, and our own script averages over energy, so counts and shares are approximate.", "A shell's centre is the mean energy of the middle 80% of its filled states, over all its element's atoms, and its marks are the means around their 10% and 90% points. Its count includes its share of the bonds, so a formally empty shell has one too.", "Energies are from the valence-band top, and states are counted down to −12 eV, or −17 for Ba 5p, U 6d, Sb 5s, Sb 5p and Se 4p. A shell may have gaps between its marks, so its centre is a mean and needn't be a level. Weight in a distant band can pull a mark far out, and the centre too.", "In reality the 5f states of U are much changed by spin–orbit coupling and by correlation, which are left out, so their figures are only a rough guide.", "The shares of the highest filled and the lowest empty state are means over any states that are degenerate with them. Those within 0.3 eV can differ, since a flatter band nearby can outweigh that state.", "The rest of the states lies in shells that aren't named, such as most elements' outer s, or in no orbital, as between the atoms. Most metals' empty p shells aren't projected on, so their neighbours' counts and shares take in part of that weight.", "The empty d shell of Ba is projected on for the shares, and not for the counts.", "The d shells of Ba and U are wide enough to take in part of the neighbours' states, so their weight in the filled states can be too high.", "These states are calculated without spin–orbit coupling, which would split Ba 5p, Sb 5p and Se 4p.", "The remaining notes are on the crystal's structure and ground state.", "A partly filled 5f shell has several states in r²SCAN, and a calculation can end in one that is up to 0.1 eV per atom above the lowest, with another gap and another ranking of the magnetic orders.", "The ground state's moments on uranium are the spins alone, without the orbital moments that spin–orbit coupling brings. The real moments on uranium, and their order, may be quite different, or they may vanish.", "r²SCAN puts the filled 5f levels of uranium too high and the empty ones too low, so the real gap may be much wider than r²SCAN's.", "r²SCAN+rVV10 can choose the wrong magnetic order, or give one to a crystal that really has none."], "caution": "The crystal's structure or ground state is in some doubt; see the notes after the results.", "structure": {"cell": {"a": 7.33, "b": 7.784, "c": 12.912, "beta": 124.19}, "sites": [["Ba", "4e", 0.2771, 0.0802, 0.7511], ["U", "2a", 0, 0, 0], ["Sb", "2d", 0.5, 0, 0.5], ["Se", "4e", 0.1532, 0.0141, 0.2467], ["Se", "4e", 0.232, 0.6987, 0.047], ["Se", "4e", 0.352, 0.1906, 0.0453]], "relaxed_in": "r²SCAN+rVV10", "starting_structure": "a calculated one from the Alexandria database"}, "values": {"filled_shells": {"Ba 5p": {"electrons_per_atom": 6.0, "centre_eV": -12.75, "lower_mark_eV": -13.4, "upper_mark_eV": -11.9}, "U 6d": {"electrons_per_atom": 2.7, "centre_eV": null, "lower_mark_eV": null, "upper_mark_eV": -1.7}, "U 5f": {"electrons_per_atom": 2.9, "centre_eV": -1.05, "lower_mark_eV": -2.2, "upper_mark_eV": -0.5}, "Sb 5s": {"electrons_per_atom": 1.9, "centre_eV": -8.55, "lower_mark_eV": -13.2, "upper_mark_eV": -0.9}, "Sb 5p": {"electrons_per_atom": 2.4, "centre_eV": null, "lower_mark_eV": null, "upper_mark_eV": -3.0}, "Se 4p": {"electrons_per_atom": 4.7, "centre_eV": -2.11, "lower_mark_eV": -4.0, "upper_mark_eV": -1.0}}, "shares_within_0.3_eV_of_the_valence_band_top_percent": {"Se 4p": 67, "U 5f": 12, "Sb 5s": 12, "Ba 5d": 3, "U 6d": 1, "Sb 5p": 1, "the rest": 4}, "shares_within_0.3_eV_of_the_conduction_band_bottom_percent": {"U 5f": 68, "Se 4p": 17, "Sb 5p": 7, "U 6d": 2, "Ba 5d": 2, "Sb 5s": 1, "the rest": 4}, "shares_of_the_highest_filled_state_percent": {"Se 4p": 80, "Sb 5s": 11, "Ba 5d": 1, "U 6d": 1, "the rest": 7}, "shares_of_the_lowest_empty_state_percent": {"U 5f": 70, "Se 4p": 10, "Sb 5p": 9, "U 6d": 4, "Ba 5d": 2, "the rest": 5}}, "ground_state": {"method": "r²SCAN+rVV10", "program": "our DFT code", "energy_above_hull_meV_per_atom": 20, "magnetic_order": "antiferromagnetic"}, "notes_on_the_results": {"notes": ["Part of U 6d lies far down, among the s bands, which pull its lower mark down to −12.6 eV, and can pull its centre too, which comes out at −4.30 eV, so neither is given as a value.", "Part of Sb 5p lies far down, among the s bands, which pull its lower mark down to −12.0 eV, and can pull its centre too, which comes out at −4.84 eV, so neither is given as a value.", "The highest energy at which Ba 5p holds most of the states is −12.42 eV, with no empty range between that and the next filled states.", "The remaining notes are on the crystal's structure and ground state.", "The ground state's band edges weren't searched for again with spin–orbit coupling, so its gap with that may be too wide."]}, "run_times": {"this_property": ["Our DFT code, r²SCAN+rVV10 single point with density of states, 2 runs (40 atoms, 36 k-points, 175-point k-mesh for the density of states, spin-polarised): 6.2 to 8.4 min each on 16 vCPUs (AMD EPYC).", "Of these, the runs added for the analysis of the shells (methods run: r²SCAN+rVV10) used 2.2 vCPU-hours.", "Of these, the runs added for the analysis of the band edges (methods run: r²SCAN+rVV10) used 98 vCPU-minutes.", "A calculation may also rest on runs that weren't added for it."]}}